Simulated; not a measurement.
{"formula": "Ca2ScWO6", "space_group": "P2_1/c", "property": "dielectric response", "method": {"name": "r²SCAN+U (U = 3 eV on W) finite displacements for the vibrations and the Born charges, by forces and Berry phases, and HSE06 perturbation theory for the electronic permittivity, at 0 K, in its magnetic order", "program": "dft", "known_error": "In our tests of this method on magnetic insulators in which HSE06 gave a value, most of them with a U, the electronic permittivity was typically 5% from the measured one (12 crystals, whose mean errors reached 10%), and the static one typically 7% (15, many measured at room temperature, whose mean errors reached 21%), but no tested crystal had a moment on a 4d or 5d metal."}, "notes": ["Perturbation theory here doesn't take r²SCAN with spin, so the electronic permittivity is HSE06's, on the same structure.", "The indices and the reflectance, at normal incidence, hold well below the gap and above the vibrations, and the polarisability is by Clausius and Mossotti's relation. A single permittivity is a mean over directions, and the single index and the reflectance follow from the mean electronic permittivity. The principal indices are listed lowest first, and the birefringence is their spread.", "Tensors have x along a and y in the plane of a and b, and a Born tensor is that of the atom at its site's listed position, with a row for each direction of the field. An element's sites are numbered in the structure's order.", "The listed frequencies are harmonic, at Γ and transverse, with each degenerate set given once. Stability away from Γ wasn't calculated.", "The values leave out spin–orbit coupling.", "The remaining notes are on the crystal's structure and ground state.", "The gap in r²SCAN+U may be too narrow, but a U on Mo or W can also open a gap in a crystal that is really a metal.", "The magnetic orders were compared without spin–orbit coupling, which is strong on W, and can change which is lowest.", "r²SCAN+U can choose the wrong magnetic order, or give one to a crystal that really has none.", "A U can give moments to a compound with one d electron that really has none, as it does the metal SrVO₃, and VO₂, whose ions really pair."], "caution": "Some of these results are doubtful; see the notes after them.", "values": {"static_permittivity": 25.0, "electronic_permittivity": 4.63, "ionic_permittivity": 20.4, "refractive_index": 2.15, "principal_refractive_indices": [2.127, 2.138, 2.192], "birefringence": 0.065, "reflectance_below_the_gap": 0.134, "electronic_polarisability_Å3_per_formula_unit": 15.8, "static_permittivity_tensor": [[25.0, 0, 1.4], [0, 23.5, 0], [1.4, 0, 26.6]], "electronic_permittivity_tensor": [[4.54, 0, 0.05], [0, 4.57, 0], [0.05, 0, 4.8]], "born_charges_e": [{"site": "Ca", "mean": 2.44, "tensor": [[2.51, 0.21, 0.07], [0.1, 2.42, 0.04], [-0.02, 0.1, 2.37]]}, {"site": "Sc", "mean": 4.65, "tensor": [[4.65, 0.29, -0.59], [-0.53, 4.57, 0.17], [0.56, 0.4, 4.73]]}, {"site": "W", "mean": 6.26, "tensor": [[6.66, -0.21, 0.53], [-0.67, 6.24, -0.26], [-0.16, -0.12, 5.87]]}, {"site": "O1", "mean": -2.68, "tensor": [[-3.37, 1.26, -0.27], [1.37, -2.87, 0.15], [-0.24, 0.1, -1.79]]}, {"site": "O2", "mean": -2.6, "tensor": [[-2.83, -1.11, -0.05], [-1.24, -3.33, -0.25], [-0.18, -0.25, -1.65]]}, {"site": "O3", "mean": -2.61, "tensor": [[-1.97, 0.1, 0.28], [0.21, -1.63, 0.19], [0.23, 0, -4.23]]}], "infrared_active_frequencies_cm-1": [102, 107, 140, 145, 148, 157, 169, 192, 211, 225, 234, 236, 262, 271, 282, 287, 304, 305, 315, 328, 345, 352, 368, 380, 423, 424, 471, 525, 532, 537, 542, 575, 575], "permittivity_that_each_adds": [0.41, 0.66, 0.03, 2.23, 0.43, 1.77, 0.05, 0.35, 0.4, 0.01, 1.36, 3.16, 1.67, 0.08, 0.28, 0.84, 1.8, 0.59, 0.39, 0.19, 0.47, 0.05, 1.0, 0.26, 0.05, 0.08, 0.04, 0.15, 0.15, 0.33, 0.56, 0.1, 0.47], "other_optical_frequencies_cm-1": [142, 172, 174, 178, 182, 207, 225, 239, 251, 269, 287, 316, 340, 345, 413, 425, 426, 452, 552, 577, 602, 717, 784, 806], "highest_polar_longitudinal_frequency_cm-1": 763}, "structure": {"cell": {"a": 5.461, "b": 5.633, "c": 9.631, "beta": 125.2}, "sites": [["Ca", "4e", 0.2435, 0.0533, 0.752], ["Sc", "2a", 0, 0, 0], ["W", "2d", 0.5, 0, 0.5], ["O", "4e", 0.1674, 0.1874, 0.4554], ["O", "4e", 0.2552, 0.7044, 0.4486], ["O", "4e", 0.3504, 0.0324, 0.2556]], "relaxed_in": "r²SCAN+U (U = 3 eV on W)", "starting_structure": "a calculated one from the Alexandria database"}, "ground_state": {"method": "r²SCAN+U", "program": "dft", "energy_above_hull_meV_per_atom": 18, "magnetic_order": "ferromagnetic", "kind_of_order_is_decided_in_this_method": false}, "notes_on_the_results": {"notes": ["Of the 20.4 that the ions add to the mean permittivity, 3.16 comes from the vibration at 236 cm⁻¹ (kinetic energy 44% O, 22% W, 20% Sc and 14% Ca), 2.23 from that at 145 cm⁻¹ (53% Ca and 36% O) and 1.80 from that at 304 cm⁻¹ (71% O and 11% W). The lowest vibration that adds 0.1 or more is at 102 cm⁻¹ (67% W, 19% O and 10% Ca), and adds 0.41. The polar vibrations' mean frequency, weighted by what each adds and taken over inverse squares, is 204 cm⁻¹.", "The lowest optical vibration's kinetic energy is 67% W, 19% O and 10% Ca, and the highest one's 100% O.", "Where the gap without exact exchange is narrow or closed, as it is here, HSE06's electronic permittivity can be far off.", "The structure's symmetry forbids piezoelectricity.", "For comparison, the crystal was relaxed again and calculated wholly in PBEsol, with a U of 6.2 eV on W. Its volume there is 1.0% smaller. Its gap on the k-mesh is then 1.46 eV. That gives a mean electronic permittivity of 4.93 and a static one of 26.1, with the lowest vibration at 100 cm⁻¹. That relaxation, and any run in PBEsol with phonons or Berry phases, count in this record's times, but not in its values.", "The remaining notes are on the crystal's structure and ground state.", "The lowest calculated mixture of competing phases rests on the fitted energy of W, with which that metal's compounds are usually off by 0.1 eV for each of its atoms, and seldom by over 0.3. Alloys and other metal-rich compounds of W are left out in r²SCAN+U, and one of them might lower the mixture.", "The magnetic order is undecided, since the lowest states are too close to rank with confidence.", "The gap depends on the order: in r²SCAN+U and on the same k-points, another state, with opposed spins and no net moment, has a gap that is 0.32 eV wider."]}, "run_times": {"this_property": ["r²SCAN+U finite-difference Γ-point phonons with their ground state (20 atoms, 96 k-points, spin-polarised): 24 min on 16 vCPUs (AMD EPYC).", "r²SCAN+U single point with Berry-phase polarisation, 31 runs (20 atoms, 245 k-points, spin-polarised): 29 s to 3.9 min each on 16 vCPUs, summing to 52 min.", "HSE06 single point (20 atoms, 36 k-points, spin-polarised): 2.6 min on 16 vCPUs (AMD EPYC).", "HSE06 DFPT permittivity and Born charges with their ground state (20 atoms, 36 k-points, further k-points of its own for the field's response, spin-polarised): 17 min on 32 vCPUs (Intel Xeon).", "PBEsol+U single point, 4 runs (20 atoms, spin-polarised): from 10 s (24 k-points, light settings) to 18 s (36 k-points) on 4 vCPUs (AMD EPYC), summing to 53 s.", "PBEsol+U single point (20 atoms, 160 k-points, spin-polarised): 16 s on 16 vCPUs (AMD EPYC).", "PBEsol+U search for the lowest filling of the orbitals, 2 runs (20 atoms, 12 k-points, spin-polarised, light settings): 13 s to 1.9 min each on 4 vCPUs (AMD EPYC).", "PBEsol+U relaxation (20 atoms, 36 k-points, spin-polarised, 7 steps): 15 s on 16 vCPUs (AMD EPYC).", "PBEsol+U single point with band energies, 4 runs (20 atoms, 160 k-points, spin-polarised): from 15 s (bands at 10 k-points) to 23 s (bands at 92 k-points) on 16 vCPUs (AMD EPYC), summing to 71 s.", "PBEsol+U DFPT Γ-point phonons, permittivity and Born charges with their ground state (20 atoms, 75 k-points, further k-points of its own for the field's response, spin-polarised): 3.9 min on 16 vCPUs (Intel Xeon).", "Together these used 32 vCPU-hours."]}}